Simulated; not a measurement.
{"formula": "TiCoPtAl", "space_group": "F-43m", "property": "relaxed structure and formation energy", "method": {"name": "r²SCAN", "program": "dft", "known_error": "On magnetic metals in our tests, it missed measured formation enthalpies by 0.08 eV per atom and volumes by 2% on average. Its competing phases and elements may have used any of our builds. Put on one zero, their energies agreed within 0.13 meV per atom in nine of ten, but about one magnetic run in fifty ended in another state."}, "notes": ["A learned potential took the relaxation's first steps, and DFT finished it. No distortion of lower symmetry was looked for, except any that an order of spins or orbitals brings, so the crystal may be unstable against one.", "The values with spin–orbit coupling rest on a further run, with no atom moved and the spins started along c. All the others leave it out.", "The hull is built from a list of measured and predicted phases of these elements, in the same method. Most of those were relaxed by a learned potential and then loosely by DFT, which in a few left the potential's cell as it was.", "In our tests the cohesive energies of 22 transition metals missed by 0.4 eV per atom on average, and a compound carries its elements' errors in proportion.", "The states at the Fermi level are averaged over about 0.1 eV.", "The formation energy is relative to ω-Ti (lower in r²SCAN than its usual form), ferromagnetic fcc Co (lower in r²SCAN than its usual form), fcc Pt and fcc Al.", "Our list of phases has no other structure of this formula, so none was compared.", "r²SCAN puts the magnetic metals Cr, Fe and Co too low in energy beside many of their compounds, so one that has been made can seem unstable, most of all where that element is among its competing phases. In our tests, the formation energies of CoSb, Co₂P, Zr₂Co, HfCo₂, FeGe, FeSi and Cr₃Si lay about 0.1 to 0.2 eV per atom above measured ones, but those of Pt's alloys with Cr or Fe (CrPt₃, FePt, FePt₃ and Fe₃Pt) lay about as far below.", "r²SCAN can give a metal moments that are too large, or that the real one lacks, and can choose the wrong order."], "caution": "Some of these results are doubtful; see the notes after them.", "values": {"formation_energy_eV_per_atom": -0.875, "energy_above_hull_meV_per_atom": 0, "cohesive_energy_eV_per_atom": 5.55, "band_gap_eV": 0.0, "states_at_fermi_level_per_eV_per_atom": 0.19, "unenhanced_sommerfeld_coefficient_mJ_per_K2_per_mol_of_atoms": 0.44, "density_g_per_cm3": 9.78, "volume_Å3_per_atom": 13.96, "magnetic_order": "ferromagnetic", "kind_of_order_is_decided_in_this_method": false, "net_moment_μB_per_formula_unit": 2.0, "formation_energy_with_spin_orbit_eV_per_atom": -0.873, "band_gap_with_spin_orbit_eV": 0.0, "states_at_fermi_level_with_spin_orbit_per_eV_per_atom": 0.18, "dimensions_of_bonding": 3, "is_polar": false, "nearest_neighbours_Å": {"Co–Al": 2.63, "Ti–Co": 2.63, "Ti–Pt": 2.63}, "neighbours": {"Ti": "4 Co at 2.63 Å, 4 Pt at 2.63 Å and 6 Al at 3.03 Å", "Co": "4 Ti at 2.63 Å, 4 Al at 2.63 Å and 6 Pt at 3.03 Å", "Pt": "4 Ti at 2.63 Å, 4 Al at 2.63 Å and 6 Co at 3.03 Å", "Al": "4 Co at 2.63 Å, 4 Pt at 2.63 Å and 6 Ti at 3.03 Å"}, "lowest_mixture_of_other_formulas": [{"formula": "Co2TiAl", "space_group": "Fm-3m", "share_of_atoms": 0.5, "formation_energy_eV_per_atom": -0.604, "structure_is_from": "the Materials Project"}, {"formula": "PtAl", "space_group": "P2_13", "share_of_atoms": 0.25, "formation_energy_eV_per_atom": -1.11, "structure_is_from": "the Materials Project"}, {"formula": "TiPt", "space_group": "P2_1/m", "share_of_atoms": 0.25, "formation_energy_eV_per_atom": -1.005, "structure_is_by_analogy": true}], "energy_above_that_mixture_meV_per_atom": -44}, "structure": {"cell": {"a": 6.067}, "sites": [["Ti", "4a", 0, 0, 0], ["Co", "4c", 0.25, 0.25, 0.25], ["Pt", "4d", 0.75, 0.75, 0.75], ["Al", "4b", 0.5, 0.5, 0.5]], "relaxed_in": "r²SCAN", "before_relaxation": {"source": "a calculated one from the Open Quantum Materials Database", "space_group": "F-43m", "cell": {"a": 6.082}, "sites": [["Ti", "4a", 0, 0, 0], ["Co", "4c", 0.25, 0.25, 0.25], ["Pt", "4d", 0.75, 0.75, 0.75], ["Al", "4b", 0.5, 0.5, 0.5]]}}, "notes_on_the_results": {"notes": ["The magnetic order is undecided, since the lowest states are too close to rank with confidence.", "The gap depends on the order: in r²SCAN and on the same k-points, another state, with opposed spins and no net moment, has a gap of 0.21 eV.", "It has no gap, as the valence and conduction bands overlap, by at least 0.44 eV.", "With spin–orbit coupling it has no gap, as the valence and conduction bands, of both spins together, overlap by at least 0.39 eV. Without it there is none, as they overlap by at least 0.44 eV. The two overlaps come from different k-points, so a change in them needn't all be the coupling's."]}, "run_times": {"relaxation_and_ground_state": ["The learned potential PET-OMat, first guess at the structure, which DFT may not use (4 atoms): 7 s on 4 vCPUs (Intel Xeon).", "r²SCAN single point, 6 runs: from 5 s (4 atoms, 8×8×8 k-mesh, light settings) to 25 s (16 atoms, 128 k-points, spin-polarised, light settings) on 4 vCPUs (AMD EPYC), summing to 75 s.", "r²SCAN single point, 4 runs (spin-polarised): from 17 s (16 atoms, 128 k-points, light settings) to 64 s (16 atoms, 1,024 k-points) on 16 vCPUs (AMD EPYC), summing to 2.1 min.", "r²SCAN relaxation (4 atoms, 9×9×9 k-mesh, spin-polarised, 4 steps): 11 s on 4 vCPUs (AMD EPYC).", "r²SCAN relaxation, 3 runs (spin-polarised): from 11 s (4 atoms, 16×16×16 k-mesh, 3 steps) to 54 s (16 atoms, 200 k-points, 4 steps) on 16 vCPUs (AMD EPYC), summing to 88 s.", "r²SCAN single point with band energies, 3 runs (4 atoms, 16×16×16 k-mesh, spin-polarised): from 15 s (bands at 10 k-points) to 27 s (bands at 132 k-points) on 4 vCPUs (AMD EPYC), summing to 59 s.", "r²SCAN single point with band energies (4 atoms, 16×16×16 k-mesh, bands at 415 k-points, spin-polarised): 18 s on 16 vCPUs (AMD EPYC).", "r²SCAN single point with density of states (4 atoms, 14×14×14 k-mesh, spin-polarised): 15 s on 4 vCPUs (AMD EPYC).", "r²SCAN+SOC single point with density of states (4 atoms, 14×14×14 k-mesh): 29 s on 16 vCPUs (AMD EPYC).", "r²SCAN+SOC single point with band energies (4 atoms, 14×14×14 k-mesh, bands at 16 k-points): 74 s on 4 vCPUs (AMD EPYC).", "Together these used 85 vCPU-minutes."]}}